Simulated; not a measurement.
{"formula": "Sc3C2Br", "space_group": "P6_3/mmc", "property": "relaxed structure and formation energy", "method": {"name": "r²SCAN", "program": "dft", "known_error": "On alloys and other crystals with few anions or none in our tests, it missed measured formation enthalpies by 0.05 eV per atom and volumes by 1.5% on average. Its competing phases and elements may have used any of our builds. Put on one zero, their energies agreed within 0.13 meV per atom in nine of ten, but about one magnetic run in fifty ended in another state."}, "notes": ["A learned potential took the relaxation's first steps, and DFT finished it. No distortion of lower symmetry was looked for, except any that an order of spins or orbitals brings, so the crystal may be unstable against one.", "The hull is built from a list of measured and predicted phases of these elements, in the same method. Most of those were relaxed by a learned potential and then loosely by DFT, which in a few left the potential's cell as it was.", "In our tests the cohesive energies of 22 transition metals missed by 0.4 eV per atom on average, and a compound carries its elements' errors in proportion.", "A label such as Sc1 counts that element's sites, in the structure's order.", "Our list of phases has no other structure of this formula, so none was compared.", "In an intermetallic compound, boride, carbide or silicide of a transition metal, the gap in r²SCAN can be too wide as well as too narrow."], "values": {"formation_energy_eV_per_atom": -1.064, "energy_above_hull_meV_per_atom": 0, "cohesive_energy_eV_per_atom": 5.84, "band_gap_eV": 0.85, "gap_is_direct": false, "least_direct_gap_eV": 0.87, "density_g_per_cm3": 4.2, "volume_Å3_per_atom": 15.75, "magnetic_order": "none", "dimensions_of_bonding": 3, "is_polar": false, "nearest_neighbours_Å": {"Sc–C": 2.22, "Sc–Br": 2.95}, "neighbours": {"Sc1": "6 C at 2.45 Å and 6 Sc at 3.15 Å [ScC₆ octahedron]", "Sc2": "3 C at 2.22 Å, 3 Br at 2.95 Å and 3 Sc at 3.15 Å [ScC₃Br₃ octahedron, angles 71 to 101°]", "C": "6 Sc (3 at 2.22 and 3 at 2.45 Å)", "Br": "6 Sc at 2.95 Å"}, "lowest_mixture_of_other_formulas": [{"formula": "Sc4C2Br3", "space_group": "Pnma", "share_of_atoms": 0.5, "formation_energy_eV_per_atom": -1.374, "structure_is_by_analogy": true}, {"formula": "Sc4C3", "space_group": "I-43d", "share_of_atoms": 0.439, "formation_energy_eV_per_atom": -0.641, "structure_is_from": "the Materials Project"}, {"formula": "Sc15C19", "space_group": "P4/mnc", "share_of_atoms": 0.061, "formation_energy_eV_per_atom": -0.563, "structure_is_from": "the Materials Project"}], "energy_above_that_mixture_meV_per_atom": -61}, "structure": {"cell": {"a": 3.431, "c": 18.541}, "sites": [["Sc", "2a", 0, 0, 0], ["Sc", "4f", "1/3", "2/3", 0.1319], ["C", "4f", "1/3", "2/3", 0.578], ["Br", "2b", 0, 0, 0.25]], "relaxed_in": "r²SCAN", "before_relaxation": {"source": "a guess, made by putting other elements into another crystal's structure, and relaxing or resizing it with learned potentials", "space_group": "P6_3/mmc", "cell": {"a": 3.423, "c": 18.544}, "sites": [["Sc", "2a", 0, 0, 0], ["Sc", "4f", "1/3", "2/3", 0.1326], ["C", "4f", "1/3", "2/3", 0.5782], ["Br", "2b", 0, 0, 0.25]]}}, "notes_on_the_results": {"notes": ["Through its 6 C, Sc1 shares edges with 12 Sc, and corners with 6 Sc (Sc–C–Sc 171°). Through its 3 C and 3 Br, Sc2 shares a face with 1 Sc, edges with 9 Sc, and corners with 9 Sc (Sc–C/Br–Sc 141 to 171°).", "The formation energy is relative to hcp Sc (ferromagnetic in r²SCAN, unlike the real metal; the moments lower that metal by about 40 meV per Sc atom), graphite and solid Br₂.", "The relaxed crystal is itself among the listed phases, one built by analogy with a form of Th₃C₂Br.", "No moments survive from a start with parallel spins.", "The band gap is indirect, from Γ to M. The least direct gap lies at M."]}, "run_times": {"relaxation_and_ground_state": ["The learned potential PET-MAD, first guess at the structure, which DFT may not use (12 atoms): 9 s on 4 vCPUs (Intel Xeon).", "r²SCAN single point, 3 runs (12 atoms): from 15 s (288 k-points) to 22 s (242 k-points) on 4 vCPUs (Intel Xeon), summing to 54 s.", "r²SCAN relaxation (12 atoms, 162 k-points, 5 steps): 24 s on 4 vCPUs (Intel Xeon).", "r²SCAN single point with band energies, 2 runs (12 atoms, 162 k-points): 10 s (bands at 8 k-points) and 22 s (bands at 79 k-points) on 4 vCPUs (Intel Xeon).", "Together these used 7.9 vCPU-minutes."]}}